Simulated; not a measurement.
{"formula": "La2AuGaSe5", "space_group": "Cmc2_1", "property": "orbital make-up of the electronic states", "method": {"name": "r²SCAN+rVV10, with Löwdin's projections of the states", "program": "our DFT code", "known_error": "In our tests on 61 crystals, our DFT code and VASP agreed within 0.05 eV on a centre and 1 point on a share nine times in ten, but another choice of orbitals often changes a share by 10 to 60% of itself, and typically moves a centre by 0.1 eV, or by 0.3 for an early metal's d and 0.7 for a metal's p."}, "notes": ["Our DFT code projects the states on free atoms' orbitals, made orthogonal by Löwdin's method, and our own script averages over energy, so counts and shares are approximate.", "A shell's centre is the mean energy of the middle 80% of its filled states, over all its element's atoms, and its marks are the means around their 10% and 90% points. Its count includes its share of the bonds, so a formally empty shell has one too.", "Energies are from the valence-band top, and states are counted down to −12 eV, or −17 for La 5d, Ga 4s, Ga 4p and Se 4p. A shell may have gaps between its marks, so its centre is a mean and needn't be a level. Weight in a distant band can pull a mark far out, and the centre too.", "The shares of the highest filled and the lowest empty state are means over any states that are degenerate with them. Those within 0.3 eV can differ, since a flatter band nearby can outweigh that state.", "The rest of the states lies in shells that aren't named, such as most elements' outer s, or in no orbital, as between the atoms. Most metals' empty p shells aren't projected on, so their neighbours' counts and shares take in part of that weight.", "The d shell of La is wide enough to take in part of the neighbours' states, so its weight in the filled states can be too high.", "The f shell of La is empty in the free atom, so its count is mixed in from other states, and its weight in the filled states depends much on the projection.", "r²SCAN puts the empty f levels of La too low, so their share of the lowest empty states can be too high.", "These states are calculated without spin–orbit coupling, which would split Au 5d and Se 4p."], "caution": "The crystal's structure or ground state is in some doubt; see the notes after the results.", "structure": {"cell": {"a": 4.177, "b": 18.434, "c": 11.741}, "sites": [["La", "4a", 0, 0.1144, 0], ["La", "4a", 0, 0.1169, 0.3846], ["Au", "4a", 0, 0.2523, 0.5912], ["Ga", "4a", 0, 0.4105, 0.216], ["Se", "4a", 0, 0.0392, 0.6308], ["Se", "4a", 0, 0.3093, 0.3458], ["Se", "4a", 0, 0.3167, 0.0368], ["Se", "4a", 0, 0.3703, 0.692], ["Se", "4a", 0, 0.4928, 0.3981]], "relaxed_in": "r²SCAN+rVV10", "starting_structure": "a calculated one from the Alexandria database"}, "values": {"filled_shells": {"La 5d": {"electrons_per_atom": 1.8, "centre_eV": null, "lower_mark_eV": null, "upper_mark_eV": -1.1}, "La 4f": {"electrons_per_atom": 0.2, "centre_eV": -1.58, "lower_mark_eV": -3.7, "upper_mark_eV": -0.5}, "Au 5d": {"electrons_per_atom": 9.6, "centre_eV": -3.73, "lower_mark_eV": -5.2, "upper_mark_eV": -1.5}, "Ga 4s": {"electrons_per_atom": 1.1, "centre_eV": -7.05, "lower_mark_eV": -13.2, "upper_mark_eV": -3.7}, "Ga 4p": {"electrons_per_atom": 1.7, "centre_eV": null, "lower_mark_eV": null, "upper_mark_eV": -1.7}, "Se 4p": {"electrons_per_atom": 4.6, "centre_eV": -2.56, "lower_mark_eV": -5.2, "upper_mark_eV": -0.8}}, "shares_within_0.3_eV_of_the_valence_band_top_percent": {"Se 4p": 67, "Au 5d": 19, "La 5d": 5, "La 4f": 5, "the rest": 3}, "shares_within_0.3_eV_of_the_conduction_band_bottom_percent": {"Ga 4s": 34, "Se 4p": 23, "La 5d": 18, "Ga 4p": 7, "La 4f": 3, "Au 5d": 2, "the rest": 13}, "shares_of_the_highest_filled_state_percent": {"Se 4p": 67, "Au 5d": 22, "La 4f": 6, "La 5d": 3, "the rest": 2}, "shares_of_the_lowest_empty_state_percent": {"Ga 4s": 38, "Se 4p": 20, "La 5d": 17, "Ga 4p": 7, "La 4f": 2, "Au 5d": 2, "the rest": 16}}, "ground_state": {"method": "r²SCAN+rVV10", "program": "our DFT code", "energy_above_hull_meV_per_atom": 92, "magnetic_order": "none"}, "notes_on_the_results": {"notes": ["Part of La 5d lies far down, among the s bands, which pull its lower mark down to −11.0 eV, and can pull its centre too, which comes out at −3.34 eV, so neither is given as a value.", "Part of Ga 4p lies far down, among the s bands, which pull its lower mark down to −12.9 eV, and can pull its centre too, which comes out at −5.84 eV, so neither is given as a value.", "The remaining notes are on the crystal's structure and ground state.", "At its size, the gap in r²SCAN+rVV10 is typically 20 to 40% too narrow, by our tests, and can be under half the real one."]}, "run_times": {"this_property": ["Our DFT code, r²SCAN+rVV10 single point with density of states (18 atoms, 147 k-points, 980-point k-mesh for the density of states): 3.0 min on 16 vCPUs (AMD EPYC)."]}}